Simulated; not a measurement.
{"formula": "BaFeGe3", "space_group": "I4mm", "property": "magnetic ground state among collinear orders", "method": {"name": "r²SCAN", "program": "dft", "known_error": "On metals of V to Ni other than oxides and halides in our tests, it told rightly whether a magnet has a net moment or is an antiferromagnet in 82 of 96, made strong magnets' net moments 14% too large on average, and gave moments to 13 of 22 that have no magnetic order. Its competing phases and elements may have used any of our builds. Put on one zero, their energies agreed within 0.13 meV per atom in nine of ten, but about one magnetic run in fifty ended in another state."}, "notes": ["The moments are spins alone, and a site's is that within a sphere whose radius is about 0.4 of its atom's shortest bond.", "A label such as Ge1 counts that element's sites, in the structure's order.", "r²SCAN puts the magnetic metals Cr, Fe and Co too low in energy beside many of their compounds, so one that has been made can seem unstable, most of all where that element is among its competing phases.", "Plain r²SCAN's moments in the antiferromagnetic metals that we tested were about right where the measured ones are large, but 1 to 2 μB too high where those are about 2 μB or less. Plain r²SCAN also gives moments, small or large, to many metals that have no magnetic order."], "caution": "Some of these results are doubtful; see the notes after them.", "structure": {"cell": {"a": 4.568, "c": 10.236}, "sites": [["Ba", "2a", 0, 0, 0], ["Fe", "2a", 0, 0, 0.3469], ["Ge", "2a", 0, 0, 0.5951], ["Ge", "4b", 0, 0.5, 0.246]], "relaxed_in": "r²SCAN", "starting_structure": "a calculated one from the Alexandria database"}, "values": {"magnetic_order": "antiferromagnetic", "kind_of_order_is_decided_in_this_method": true, "net_moment_μB_per_formula_unit": 0.0, "site_moments_μB": {"Fe": [2.5, -2.5], "Ge1": [0.07, -0.07], "Ge2": [0.05, -0.05]}, "list_of_orders": [{"order": "the ground state's order (spins opposed in none of the Fe–Fe pairs at 4.60 Å and all at 6.03 Å)", "energy_meV_per_magnetic_atom": -60}, {"order": "spins opposed in half of the Fe–Fe pairs at 4.60 Å and half at 6.03 Å", "energy_meV_per_magnetic_atom": -30}, {"order": "spins opposed in all of the Fe–Fe pairs at 4.60 Å and half at 6.03 Å", "energy_meV_per_magnetic_atom": -21}, {"order": "parallel spins", "energy_meV_per_magnetic_atom": 0}]}, "ground_state": {"method": "r²SCAN", "program": "dft", "energy_above_hull_meV_per_atom": 180}, "notes_on_the_results": {"notes": ["By their coarse meshes of k-points, the list's energies can be several meV off.", "Spins are parallel out to 4.57 Å, and opposed in all of the Fe–Fe pairs at 6.05 Å and in none at 6.46 Å. The spins form alternating (001) layers, 5.1 Å apart.", "This is the lowest state found from five collinear starts. The list's distances and energies, per Fe, are from rougher runs with fewer k-points, on the structure relaxed from parallel spins. With the two compared states relaxed and with the full k-points, this state lies 65 meV per Fe below parallel spins. The list leaves out the state without moments, which lies at +701."]}}